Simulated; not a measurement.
{"formula": "PtSnO4", "space_group": "I4_1md", "property": "elastic stiffness", "method": {"name": "r²SCAN, from the stresses under strains of about 1% with the atoms relaxed, at 0 K", "program": "dft", "known_error": "In our tests of r²SCAN on semiconductors and insulators without moments, the bulk modulus was typically 6% from the measured one (167 crystals), and the shear modulus 4%, mostly too high (57)."}, "notes": ["The constants are the independent ones, in Voigt's notation, with x along a and y in the plane of a and b.", "The first three moduli are a polycrystal's, as Hill's means of Reuss's and Voigt's bounds, and they give the sound speeds and the Debye temperature. The hydrostatic bulk modulus is a single crystal's, in the limit of zero pressure. The minimum conductivity is Cahill's estimate of what vibrations alone would carry in the same solid fully disordered, at high temperature, and isn't the crystal's.", "An elastically stable crystal can still have unstable vibrations.", "The values leave out spin–orbit coupling.", "The remaining notes are on the crystal's structure and ground state.", "In our tests on compounds of Rh, Ir, Pd, Pt or Au with oxygen or a halogen, the gap in r²SCAN was typically 30 to 50% narrower than HSE06's, which may itself be too wide."], "caution": "Some of these results are doubtful; see the notes after them.", "structure": {"cell": {"a": 6.564, "c": 6.4}, "sites": [["Pt", "4a", 0, 0, 0], ["Sn", "4a", 0, 0, 0.4945], ["O", "8b", 0, 0.3073, 0.0001], ["O", "8b", 0, 0.309, 0.4929]], "relaxed_in": "r²SCAN", "starting_structure": "a calculated one, made by putting other elements into a structure from the Materials Project or the Crystallography Open Database and relaxing it with the learned potential PET-OMat"}, "values": {"bulk_modulus_GPa": 228, "shear_modulus_GPa": 86.2, "young_modulus_GPa": 230, "poisson_ratio": 0.33, "elastically_stable": true, "elastic_constants_GPa": {"C11": 455, "C12": 28.6, "C13": 159, "C33": 474, "C44": 102, "C66": 18.8}, "density_g_per_cm3": 9.1, "hydrostatic_bulk_modulus_GPa": 225, "bulk_modulus_bounds_GPa": [225, 231], "shear_modulus_bounds_GPa": [58.6, 114], "universal_anisotropy_index": 4.7, "bulk_over_shear_modulus": 2.64, "young_moduli_along_x_y_z_GPa": [400, 400, 369], "linear_compressibilities_along_x_y_z_per_TPa": [1.76, 1.76, 0.92], "longitudinal_sound_speed_km_per_s": 6.14, "transverse_sound_speed_km_per_s": 3.08, "mean_sound_speed_km_per_s": 3.45, "debye_temperature_K": 455, "minimum_lattice_thermal_conductivity_W_per_m_K": 1.3}, "ground_state": {"method": "r²SCAN", "program": "dft", "energy_above_hull_meV_per_atom": 18, "magnetic_order": "none"}, "notes_on_the_results": {"notes": ["The crystal is so anisotropic that its polycrystal's shear modulus, and what follows from that, is only a rough guide."]}, "run_times": {"this_property": ["r²SCAN relaxation in a fixed cell for the elastic constants, 2 runs (12 atoms, 5×5×5 k-mesh): 14 s (5 steps) and 19 s (6 steps) on 16 vCPUs (AMD EPYC).", "r²SCAN relaxation in a fixed cell for the elastic constants, 3 runs (12 atoms, 5×5×5 k-mesh): from 13 s (3 steps) to 38 s (6 steps) on 4 vCPUs (AMD EPYC), summing to 81 s.", "Together these used 14 vCPU-minutes."]}}